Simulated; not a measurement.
{"formula": "Cs2OsBr2Cl4", "space_group": "I4/mmm", "property": "Mössbauer parameters", "of": {"nucleus": "189Os"}, "method": {"name": "r²SCAN+rVV10", "program": "dft", "known_error": "These runs use the DFT code's usual PAW data, as the ground state did."}, "notes": ["The parameters are for atoms at rest. Velocities are for the γ ray of 36.2 keV. The coupling is eQVzz, for the ground level's tabulated quadrupole moment Q of +860 mb (Stone, IAEA, INDC(NDS)-0833, 2021).", "The hyperfine field rests on the calculated magnetic order, leaves out its orbital and dipolar parts, which can be as large, and isn't given as a value. It has hardly been tested at this nucleus, and may be several times off.", "The isomer shift is against a source of ¹⁸⁹Ir, from the density at the nucleus by a straight line that is fitted to the measured shifts of 5 sites. So few sites, none of them in an alloy, make the known error itself unsure, and three of them are complex ions, which we calculated in salts of our own choice. We haven't compared this nucleus's calculated couplings with measured ones.", "Spin–orbit coupling is left out, which can move the gradients at and beside Os. In our tests it moved some heavy elements' by next to nothing, and Bi's in Bi₂Se₃ by over half.", "The gradients are those of the magnetic state, whose order, uneven filling of the orbitals or slight distortion can give a site a gradient or an asymmetry that the structure's symmetry forbids.", "The gradient at Os depends on how its open d shell is filled, which spin–orbit coupling, left out here, can change. In our tests on four salts of Fe with nearly degenerate d orbitals, the splittings were mostly 1.6 to 3 times too large.", "The remaining notes are on the crystal's structure and ground state.", "Without a U, the gap in r²SCAN+rVV10 of a compound with moments on an open d shell can be several times too narrow.", "The magnetic orders were compared without spin–orbit coupling, which is strong on Os, and can change which is lowest.", "r²SCAN+rVV10 can choose the wrong magnetic order, or give one to a crystal that really has none."], "caution": "The crystal's structure or ground state is in some doubt; see the notes after the results.", "values": {"sites": {"Os": {"isomer_shift_mm_per_s": 0.97, "quadrupole_coupling_mm_per_s": 25.61, "Vzz_1e21_V_per_m2": 36.0, "asymmetry": 0.18, "Vzz_axis": "at right angles to c", "contact_hyperfine_field_T": null}}}, "structure": {"cell": {"a": 7.35, "c": 10.105}, "sites": [["Cs", "4d", 0, 0.5, 0.25], ["Os", "2a", 0, 0, 0], ["Br", "4e", 0, 0, 0.2482], ["Cl", "8h", 0.2252, 0.2252, 0]], "relaxed_in": "r²SCAN+rVV10", "starting_structure": "a calculated one, made by putting other elements into a structure from the Materials Project or the Crystallography Open Database and relaxing it with the learned potential PET-OMat"}, "ground_state": {"method": "r²SCAN+rVV10", "program": "dft", "energy_above_hull_meV_per_atom": 1, "magnetic_order": "antiferromagnetic"}, "notes_on_the_results": {"notes": ["At Os the calculation gives a contact hyperfine field of size 51.1 T.", "The remaining notes are on the crystal's structure and ground state.", "By the formula's charges, its Os has four 5d electrons, and in an octahedron spin–orbit coupling usually leaves such an ion with no moment (J = 0). So the real crystal may well have no moments on Os, and no order of them. In our tests K₂OsBr₆ and Ba₂YIrO₆ kept their moments even with the coupling, though both are really non-magnetic (Warzanowski et al., doi:10.1103/PhysRevB.108.125120, 2023; and Hammerath et al., arXiv:1707.06027, 2017)."]}, "run_times": {"this_property": ["r²SCAN+rVV10 single point with electric field gradients (18 atoms, 72 k-points, spin-polarised): 65 s on 4 vCPUs (Intel Xeon)."]}}